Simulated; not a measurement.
{"guest": "Sc", "face": "ScSi(010)", "about": "Sc in place of Si, from the face inwards. That bears on whether it gathers at the face of a growing film of ScSi, or is buried in it. The face was cut from the crystal with a = 3.98, b = 9.87, c = 3.66 Å, with Sc outermost.", "method": "Plane-wave PAW DFT in VASP 6.6.1, with its usual datasets at 450 eV. rev-vdW-DF2 made the structures, from the proposals of the learned potential PET-MAD. RPBE, BEEF-vdW and r²SCAN+rVV10 are single points on those, with all lengths scaled to each one's own lattice. The face is an ideal one, in a small cell with no other defect, and energies are electronic unless they say otherwise. The slab is Sc24Si24, 12.5 Å thick with its lowest 16 atoms held, in a cell of 0.58 nm² by 26.1 Å. Its k-mesh is 3×3 for structures and 4×4 shifted for energies, which are extrapolated from a Gaussian smearing of 0.2 eV, and have a dipole correction. The slab's runs have no spin, and each state was tested for a magnet from one start in rev-vdW-DF2. Against rev-vdW-DF2's, lengths are +1.2% in RPBE, +0.1% in BEEF-vdW, +0.2% in r²SCAN+rVV10. The guest is counted from solid Sc, and the atom that it replaces from solid Si, which needn't be in equilibrium with this compound.", "search": "One Si atom was replaced in each of 3 of its planes. At each site, PET-MAD relaxed 32 starts up to 1.5 Å off the site, and DFT the lowest one or two that stayed within 2.4 Å of it and left the other atoms on theirs. Any structure in which whole planes of the film had slid was set aside, even if lower, since these values are for the unfaulted film. The guest may be lower between the atoms, on top of the face, or where a neighbour has filled the site, none of which is sought here, and nor is any barrier.", "known_errors": ["Our check against measurements, mostly quoted ones, had only lone atoms in pure metals, with no halogen and only two on a lattice site. It added the interstitials' zero-point energies. For the deepest H's energy against the enthalpy of solution in the bulk, in 14 cases (H), rev-vdW-DF2 was off by a mean 0.11 eV (24% of their mean size), and by 21% in the changes between them, which met our mark. The first figure is 42% in RPBE, 52% in BEEF-vdW and 23% in r²SCAN+rVV10. For the face's state against the deepest, beside the enthalpy of segregation, in 15 cases (C, S, Si and H), rev-vdW-DF2 was off by a mean 0.29 eV (23% of their mean size), and by 56% in the changes between them, which missed our mark. The first figure is 25% in RPBE, 25% in BEEF-vdW and 30% in r²SCAN+rVV10. Those on a lattice site were off by 0.70 eV (50%) and 0.75 eV (79%), against measurements that we had marked beforehand as weak.", "In random samples, the differences between a case's states and tops moved by a mean 0.01 eV (1% of their mean size) and at most 0.10 eV, in 174 cases, with two more k-points each way in rev-vdW-DF2. Lone atoms' formation energies then moved by a mean 0.01 eV (1% of their mean size) and at most 0.14 eV, in 171 cases. The Bader charges' grid wasn't tested.", "Our DFT code, a second code with its own datasets, differed on the energies between states and tops by a mean 0.02 eV (1% of their mean size) and at most 0.14 eV, in 122 cases, and in r²SCAN+rVV10 by a mean 0.02 eV (1% of their mean size) and at most 0.15 eV, in 122 cases. It didn't repeat the formation energies.", "On lattice sites, a larger slab moved those differences in rev-vdW-DF2 by a mean 0.11 eV (13% of their mean size) and at most 0.53 eV, in 18 cases, and the formation energies by a mean 0.09 eV (5% of their mean size) and at most 0.59 eV, in 20 cases.", "Between the atoms, a larger slab moved those differences in rev-vdW-DF2 by a mean 0.08 eV (4% of their mean size) and at most 0.37 eV, in 9 cases, and the formation energies by a mean 0.05 eV (4% of their mean size) and at most 0.20 eV, in 9 cases.", "With three times the starts, on the same potential, 1 of 119 states and 1 of 15 tops were new or over 0.05 eV lower."], "sites": [{"site_under_the_outermost_atoms_Å": 0.4, "the_guest_lies": "in the site", "formation_energy_eV": {"rev-vdW-DF2": 2.53, "RPBE": 2.55, "BEEF-vdW": 2.56, "r²SCAN+rVV10": 2.76, "range": "0.23 eV, 9% of their mean size", "signs": "agree"}, "energy_over_that_at_5.4_Å_eV": {"rev-vdW-DF2": -0.62, "RPBE": -0.56, "BEEF-vdW": -0.56, "r²SCAN+rVV10": -0.57, "range": "0.06 eV, 10% of their mean size", "signs": "agree"}, "in_rev-vdW-DF2": {"move_off_the_site_Å": 0.72, "height_over_the_clean_face's_outermost_atoms_Å": 0.32, "nearest_neighbours_Å": {"Si": [2.81, 2.81], "Sc": [2.86, 2.86, 2.87, 2.87]}, "bader_charge_e": 0.27, "largest_move_of_a_film_atom_Å": 0.21, "it_and_its_neighbours_Å": "Sc 0.00 0.00 0.32; Si 0.00 -1.69 -1.92; Si 0.00 1.69 -1.92; Sc -2.12 -1.90 -0.01; Sc 2.12 -1.90 -0.01; Sc -2.12 1.90 -0.01; Sc 2.12 1.90 -0.01"}}, {"site_under_the_outermost_atoms_Å": 2.1, "the_guest_lies": "beside or over the vacancy, rather than in it", "formation_energy_eV": {"rev-vdW-DF2": 2.94, "RPBE": 2.81, "BEEF-vdW": 2.88, "r²SCAN+rVV10": 2.99, "range": "0.18 eV, 6% of their mean size", "signs": "agree"}, "energy_over_that_at_5.4_Å_eV": {"rev-vdW-DF2": -0.21, "RPBE": -0.3, "BEEF-vdW": -0.24, "r²SCAN+rVV10": -0.33, "range": "0.12 eV, 44% of their mean size", "signs": "agree"}, "in_rev-vdW-DF2": {"move_off_the_site_Å": 0.89, "height_over_the_clean_face's_outermost_atoms_Å": -1.45, "nearest_neighbours_Å": {"Si": [2.67, 2.8, 2.83], "Sc": [2.82, 2.82, 2.89, 2.89, 3.39]}, "bader_charge_e": 0.45, "largest_move_of_a_film_atom_Å": 1.48, "it_and_its_neighbours_Å": "Sc 0.00 0.00 -1.45; Si 0.00 -0.90 1.06; Si 0.00 -2.74 -2.07; Sc -2.21 -1.17 -2.75; Sc 2.22 -1.17 -2.75; Si 0.00 2.57 -0.29; Sc 2.10 0.83 0.34; Sc -2.10 0.83 0.34; Sc 0.00 0.62 -4.79"}}, {"site_under_the_outermost_atoms_Å": 5.4, "the_guest_lies": "in the site", "formation_energy_eV": {"rev-vdW-DF2": 3.15, "RPBE": 3.11, "BEEF-vdW": 3.12, "r²SCAN+rVV10": 3.33, "range": "0.22 eV, 7% of their mean size", "signs": "agree"}, "in_rev-vdW-DF2": {"move_off_the_site_Å": 0.28, "height_over_the_clean_face's_outermost_atoms_Å": -5.11, "nearest_neighbours_Å": {"Si": [2.62, 2.62], "Sc": [2.8, 2.89, 2.89, 2.89, 2.9, 3.15, 3.15]}, "bader_charge_e": 0.33, "largest_move_of_a_film_atom_Å": 0.31, "it_and_its_neighbours_Å": "Sc 0.00 0.00 -5.11; Si 0.00 -1.80 -7.02; Si 0.00 1.81 -7.01; Sc 0.00 0.01 -2.31; Sc 2.12 -1.94 -4.76; Sc -2.12 -1.94 -4.76; Sc 2.12 1.94 -4.76; Sc -2.12 1.94 -4.76; Sc 2.01 0.00 -7.55; Sc -2.01 0.00 -7.55"}}], "doubts": ["Some of these results are doubtful; see the notes after them."], "notes_on_the_results": {"doubts": ["The state at 0.4 Å may be a magnet, as its test with spin gave no usable energy.", "The state at 2.1 Å has one of the film's atoms 1.5 Å off its site, so its energy includes that rearrangement.", "The state at 5.4 Å may be a magnet, as its test with spin gave no usable energy."]}, "run_times": ["rev-vdW-DF2 single points on a crystal at several volumes in VASP, 3 runs (2 to 4 atoms): 395 to 665 s each on 16 vCPUs (AMD EPYC).", "RPBE single points on a crystal at several volumes in VASP, 3 runs (2 to 4 atoms): 23 to 237 s each on 16 vCPUs (AMD EPYC).", "BEEF-vdW single points on a crystal at several volumes in VASP, 3 runs (2 to 4 atoms): 395 to 801 s each on 16 vCPUs (AMD EPYC, Intel Xeon).", "r²SCAN+rVV10 single points on a crystal at several volumes in VASP, 3 runs (2 to 4 atoms): 231 to 716 s each on 16 vCPUs (AMD EPYC, Intel Xeon).", "a search with the learned potential PET-MAD, 4 runs (48 atoms): 30 to 50 s each on 16 vCPUs (AMD EPYC, Intel Xeon).", "rev-vdW-DF2 relaxation of a slab in VASP, with the learned potential PET-MAD choosing the steps, 6 runs (48 atoms): 477 to 723 s each on 16 vCPUs (AMD EPYC, Intel Xeon).", "rev-vdW-DF2 single point on a slab in VASP, with Bader's charges by critic2, 5 runs (48 atoms): 389 to 1,018 s each on 16 vCPUs (AMD EPYC, Intel Xeon).", "RPBE, BEEF-vdW and r²SCAN+rVV10 single points on a slab in VASP, 4 runs (48 atoms): 854 to 1,472 s each on 16 vCPUs (AMD EPYC, Intel Xeon).", "rev-vdW-DF2 test for spin in VASP, 4 runs (48 atoms): 955 to 1,529 s each on 16 vCPUs (AMD EPYC, Intel Xeon)."]}